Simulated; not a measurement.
{"formula": "PN4H8Cl", "space_group": "Pbcn", "property": "effective masses", "method": {"name": "r²SCAN+rVV10 without spin–orbit coupling or phonons, as the bare bands' conductivity masses, averaged over each edge's carriers at 300 K", "program": "The DFT code and BoltzTraP2 26.3.1"}, "notes": ["A carrier's mass is the harmonic mean over directions.", "The distance to the next band is the least at one k-point, among the states within 0.1 eV of the edge.", "The remaining notes are on the crystal's structure and ground state.", "In a crystal of molecules, the gap in r²SCAN+rVV10 was typically 35 to 45% narrower than by G₀W₀ in our tests."], "caution": "Some of these results are doubtful; see the notes after them.", "structure": {"cell": {"a": 4.404, "b": 16.192, "c": 7.668}, "sites": [["P", "4c", 0, 0.128, 0.25], ["N", "8d", 0.1572, 0.1916, 0.1124], ["N", "8d", 0.1763, 0.0652, 0.3785], ["H", "8d", 0.2273, 0.2479, 0.1529], ["H", "8d", 0.2623, 0.1693, 0.0042], ["H", "8d", 0.2525, 0.0098, 0.3349], ["H", "8d", 0.2595, 0.084, 0.4955], ["Cl", "4c", 0, 0.3851, 0.25]], "relaxed_in": "r²SCAN+rVV10", "starting_structure": "a measured one from the Crystallography Open Database"}, "values": {"electron_mass_mₑ": 0.49, "electron_masses_by_direction_mₑ": {"along b": 0.47, "along a": 0.49, "along c": 0.5}, "electron_density_of_states_mass_mₑ": 0.48, "effective_density_of_conduction_states_at_300_K_per_cm3": 8.4e+18, "conduction_bottom_at": "Γ", "distance_to_the_next_conduction_band_eV": 0.51, "hole_mass_mₑ": 7.2, "hole_masses_by_direction_mₑ": {"along b": 5.4, "along c": 6.2, "along a": 15}, "hole_density_of_states_mass_mₑ": 6.8, "effective_density_of_valence_states_at_300_K_per_cm3": 4.4e+20, "valence_top_at": "Γ", "distance_to_the_next_valence_band_eV": 0.0}, "ground_state": {"method": "r²SCAN+rVV10", "program": "dft", "energy_above_hull_meV_per_atom": 17, "magnetic_order": "none"}, "notes_on_the_results": {"notes": ["The remaining notes are on the crystal's structure and ground state.", "Its volume ends 5% smaller and its cell's a ends 6% shorter than in the measured structure from which it began. The calculation leaves out thermal and zero-point expansion."], "on_the_method": {"known_error": "We have no test on crystals of molecules or on bands as narrow as its holes', whose masses depend strongly on the functional, and whose real carriers often hop as small polarons."}}, "run_times": {"this_property": ["r²SCAN+rVV10 single point with band energies, 6 runs (56 atoms, 16 k-points): from 10 s (bands at 30 k-points) to 49 s (bands at 320 k-points) on 16 vCPUs (AMD EPYC), summing to 2.8 min.", "BoltzTraP2, band interpolation and Boltzmann transport (56 atoms, 12 bands, 389 irreducible k-points): 11 s on 4 vCPUs (AMD EPYC).", "Together these used 45 vCPU-minutes."]}}